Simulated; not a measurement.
{"formula": "Sc5Mg4", "space_group": "I4/mmm", "property": "a calculation that gave no result", "of": {"calculation": "magnetocrystalline anisotropy", "settings": {"functional": "r2SCAN", "self-consistent": false}}, "method": {"name": "magnetocrystalline anisotropy, for the crystal as relaxed in r²SCAN", "program": "dft"}, "notes": ["The remaining notes are on the crystal's structure and ground state.", "r²SCAN can give a metal moments that are too large, or that the real one lacks, and can choose the wrong order."], "caution": "The crystal's structure or ground state is in some doubt; see the notes after the results.", "structure": {"cell": {"a": 9.601, "c": 4.67}, "sites": [["Sc", "2a", 0, 0, 0], ["Sc", "8h", 0.3352, 0.3352, 0], ["Mg", "8i", 0.3367, 0, 0]], "relaxed_in": "r²SCAN", "starting_structure": "a calculated one from the Alexandria database"}, "ground_state": {"method": "r²SCAN", "program": "dft", "energy_above_hull_meV_per_atom": 46, "magnetic_order": "antiferromagnetic", "kind_of_order_is_decided_in_this_method": false}, "notes_on_the_results": {"notes": ["The anisotropy is not settled, since the spins' response to spin–orbit coupling could not be solved.", "The remaining notes are on the crystal's structure and ground state.", "The magnetic order is undecided, since the lowest states are too close to rank with confidence."]}, "run_times": {"this_calculation": ["r²SCAN single point with force-theorem magnetic anisotropy, stopped by an error (18 atoms, 108 k-points, spin-polarised): 63 s on 16 vCPUs (AMD EPYC)."]}}